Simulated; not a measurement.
{"formula": "PtP2O6", "space_group": "Pmna", "property": "point defect", "of": {"defect": "Pt vacancy"}, "method": {"name": "HSE06 supercell at one k-point, with the atoms held where r²SCAN left them after a search in PBEsol, and corrected for its size", "program": "VASP 6.6.1, with our DFT code for the band gap and the permittivities, and pydefect 0.10.1 for the correction", "known_error": "This sort of defect wasn't checked systematically, but donors' levels deeper than 0.1 eV were 0.3 eV from measured ones on average, and anion vacancies' 0.5 eV; it binds localised holes less deeply than our study in r²SCAN, by up to 2 eV in the widest gaps."}, "notes": ["Charges from +2 to −2 were calculated, in a supercell of 90 atoms whose images lie 9.7 Å apart. There, at one mean-value k-point, away from Γ, VASP relaxed ten defect structures with PBEsol, and then, with r²SCAN, the best at each charge that the defect held. A relaxation stops, often at its first step in the second functional, once it is predicted to gain under 4 meV more in the first or 8 meV in the second, and that gain is counted. One that runs out of steps may have up to 50 meV left. The size correction (after Kumagai and Oba) uses a static permittivity of 4.2 to 5.4 by axis.", "At a charge of 0 or above, the vacancy's holes can bond the anions around it in many ways. So further starting structures brought those anions together, or moved one towards the empty site. The most promising new structures, if any, were also relaxed in r²SCAN, and count where it finds them clearly lower. A still lower one isn't ruled out.", "In such a compound of Pt, HSE06's gap may be too wide as well as too narrow, and the levels' depths err with it.", "The remaining notes are on the crystal's structure and ground state.", "In our tests on compounds of Rh, Ir, Pd, Pt or Au with oxygen or a halogen, the gap in r²SCAN was typically 30 to 50% narrower than HSE06's, which may itself be too wide.", "With spin–orbit coupling a gap in r²SCAN is usually too narrow, so it needn't be nearer the real one than the gap without."], "values": {"host_band_gap_eV": 4.39, "stable_charges": [0, -1, -2], "further_charges_may_be_stable": true, "transition_levels": [{"charges": "0/-1", "above_valence_band_eV": null, "below_conduction_band_eV": null}, {"charges": "-1/-2", "above_valence_band_eV": 1.06, "below_conduction_band_eV": 3.33}]}, "structure": {"cell": {"a": 12.47, "b": 4.584, "c": 4.286}, "sites": [["Pt", "2a", 0, 0, 0], ["P", "4f", 0.1723, 0.5, 0], ["O", "4g", 0.25, 0.3531, 0.25], ["O", "8i", 0.114, 0.264, 0.8277]], "relaxed_in": "r²SCAN", "starting_structure": "a guess, made by putting other elements into another crystal's structure, and relaxing or resizing it with learned potentials"}, "ground_state": {"method": "r²SCAN", "program": "our DFT code", "energy_above_hull_meV_per_atom": 0, "magnetic_order": "none"}, "notes_on_the_results": {"notes": ["VASP then ran HSE06 on two of the defect's structures and on the perfect cell, with the atoms held. Those are the states that were stable in r²SCAN or might become so, and the hybrid hasn't tested any other charge. The valence-band top is the perfect cell's highest level, moved by r²SCAN's step from its k-point to the true top, and the gap of 4.4 eV is HSE06's by our DFT code. These values leave out spin–orbit coupling, which narrows the ground state's gap by 0.22 eV.", "As the Fermi level rises through the gap, the defect's charge goes from 0 to −1, then −2. (0/−1) isn't settled: at a charge of 0, a further hole may well be held like the one before it, but this method can't show by how much. (−1/−2) lies 1.06 eV above the valence-band top and 3.33 eV below the conduction-band bottom. It isn't known whether the defect can turn positive.", "Counting from the valence-band top, the study from r²SCAN's energies, in the same gap, has (0/−1) not settled; (−1/−2) at 1.92 eV. That study's energy at a charge of −1 isn't plain r²SCAN's, whose self-interaction tends to spread a carrier. The trapped hole's energy is taken from its orbital, as calculated in the same structure without that carrier.", "At a charge of −2, its 4 nearest O (at first 2.01 Å away) move about 0.1 Å outwards. At a charge of −1, with one unpaired electron and 62% of the atoms' spin on one Pt, its 4 nearest O (at first 2.01 Å away) move about 0.05 Å outwards.", "With self-interaction taken out, the study in r²SCAN traps a hole 1.92 eV from the valence-band top, at a charge of −1. Methods can differ by half an eV or more on such a carrier, even on one structure."]}, "run_times": {"this_property": ["Our DFT code, r²SCAN single point (18 atoms, 40 k-points): 14 s on 4 vCPUs (Intel Xeon).", "Our DFT code, HSE06 single point with band energies (18 atoms, 36 k-points, bands at 6 k-points): 83 s on 16 vCPUs (AMD EPYC).", "Our DFT code, r²SCAN single point with band energies (18 atoms, 96 k-points, bands at 4 k-points): 17 s on 4 vCPUs (Intel Xeon).", "Our DFT code, r²SCAN DFPT Γ-point phonons, permittivity and Born charges with their ground state (18 atoms, 40 k-points, further k-points of its own for the field's response): 38 s on 16 vCPUs (AMD EPYC).", "pydefect, finite-size charge corrections, 12 runs: 2 to 8 s each on 4 vCPUs, summing to 45 s.", "Its runs, timed or not, include those on the perfect crystal, and the semilocal search for the defect's structures."]}}